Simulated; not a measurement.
{"material": "amorphous Ge₃₄Sb₂₃Te₂₂Se₂₁", "family": "selector and phase-change alloys", "design": {"base": "Ge", "second": "Te", "second_percent": 22, "third": "Sb", "third_percent": 23, "fourth": "Se", "fourth_percent": 21}, "nominal_atomic_percent": {"Ge": 34.0, "Sb": 23.0, "Se": 21.0, "Te": 22.0}, "method": "One cell of this glass, which learned potentials quenched from the melt and DFT then relaxed. One cell's values scatter about the glass's. The melts were cooled under a load, which was chosen to bring six trial glasses near their measured densities. So fast a quench leaves more disorder than a real glass has, and the composition may really crystallise or unmix. VASP then calculated the cells in r²SCAN+rVV10 at one k-point, without spin. A cell counts as relaxed if no force is over 0.15 eV/Å. A learned potential proposes how the ions follow a strain or a field, and directions in which it slides are pinned. That can leave one cell's modulus a fifth too high. The moduli are Voigt's averages, an upper bound. Neighbours are counted within 0.4 Å of the sum of their covalent radii but not across four-membered rings, and their means are over the atoms. The mean bond length averages each kind of bond's median. The formation energy is from the elements' crystals and molecules, whose runs had their own cutoff and k-meshes, with no correction. The electrons' responses are plain r²SCAN's. The spectrum is of independent electrons on a finer mesh, with the empty bands raised by HSE06's shift. Tauc's line is fitted where α is 100,000 to 400,000 per cm. The index is at 1550 nm, from that spectrum alone. The index leaves out the defects' absorption, below the Tauc gap or under 0.25 eV in r²SCAN. A nearly gapless cell's index can be a fifth from the others'.", "check_against_measurements": {"summary": "Against measurements on chalcogenide films and glasses, this method's mean error, and its root-mean-square error in a change, were: density 3% low and 4% (32 cases, and 1 with no value); Young's modulus 14% low and 20% (32 cases); index 7% high and 11% (18 cases); dielectric constant κ 4% high and 24% (8 cases, and 2 with no value); Tauc gap 22% low and 29% (27 cases). Over amorphous materials of all sorts, they were 1% high and 2% for 50 bond lengths, and 1% high and 13% for 53 coordination numbers. Between like materials the Tauc gap did no better than predicting no change. There were too few cases to judge dielectric constant κ. No formation energy or thermal conductivity was compared.", "properties": {"density": {"bar": "met", "least_change_taken_as_resolved": "10%"}, "Young's modulus": {"bar": "missed, with an error in a change of 20%, against a bar of 13% and 44% for predicting no change", "least_change_taken_as_resolved": "22%"}, "refractive index": {"bar": "missed, with an error in a change of 11%, against a bar of 3.5% and 22% for predicting no change", "least_change_taken_as_resolved": "13%"}, "mean bond length": {"bar": "missed, with an error in a change of 2.7% among films, against a bar of 2% and 22% for predicting no change", "least_change_taken_as_resolved": "4%"}, "mean coordination number": {"bar": "missed, with an error in a change of 13% (15% among films), against a bar of 10% and 69% for predicting no change", "least_change_taken_as_resolved": "17%"}}, "failed": {"Tauc gap, between like materials": "an error in a change of 29%, against a bar of 9% and 24% for predicting no change"}}, "atoms_in_the_cell": {"Ge": 33, "Sb": 22, "Se": 20, "Te": 21}, "density_g_per_cm3": 5.467, "youngs_modulus_gpa": 33.589, "mean_coordination": 3.042, "mean_bond_length_angstrom": 2.661, "formation_energy_ev_per_atom": 0.01, "refractive_index": 4.666, "bulk_modulus_gpa": 24.73, "shear_modulus_gpa": 13.186, "hse06_gap_between_levels_at_gamma_ev": 0.507, "failures": ["It gave no response to a field. The electrons didn't reach self-consistency."], "structure_from_the_learned_potential": {"cubic_cell_side_angstrom": 14.153, "positions_angstrom": {"Ge": [[1.69, 2.025, 6.66], [8.153, 13.923, 13.132], [2.163, 11.454, 10.612], [5.656, 12.519, 3.076], [7.095, 6.131, 5.379], [7.593, 11.144, 6.042], [6.449, 13.215, 6.709], [9.431, 13.301, 2.669], [6.35, 8.274, 9.26], [13.595, 3.165, 6.471], [0.966, 9.367, 9.921], [9.514, 11.618, 4.483], [2.422, 12.148, 12.997], [9.355, 6.636, 6.831], [12.914, 13.79, 9.837], [8.745, 3.46, 0.082], [0.069, 1.925, 0.707], [7.85, 2.128, 12.33], [13.634, 5.041, 10.81], [9.12, 13.809, 9.718], [7.516, 2.862, 7.851], [12.42, 6.692, 4.324], [8.726, 5.904, 0.631], [0.548, 7.093, 5.413], [13.004, 8.605, 2.851], [7.439, 12.783, 1.233], [4.904, 3.555, 5.117], [9.054, 5.383, 10.807], [1.144, 13.344, 9.438], [1.373, 7.233, 13.075], [10.667, 0.024, 13.574], [5.583, 4.026, 2.675], [12.593, 0.996, 3.836]], "Sb": [[11.203, 2.459, 0.615], [5.353, 2.272, 11.301], [4.234, 8.985, 7.798], [2.022, 1.512, 10.519], [4.406, 6.053, 6.375], [11.057, 12.073, 9.005], [1.16, 9.591, 6.213], [13.957, 10.846, 4.015], [11.23, 6.865, 14.084], [4.681, 9.381, 0.402], [4.542, 13.79, 8.555], [1.999, 0.67, 13.279], [2.101, 13.499, 6.971], [2.916, 3.986, 8.113], [11.058, 3.08, 7.507], [4.661, 1.542, 14.039], [9.06, 9.376, 3.013], [2.443, 10.118, 2.285], [1.422, 3.683, 2.451], [6.934, 8.702, 11.888], [11.748, 11.702, 5.973], [4.614, 5.078, 10.882]], "Se": [[3.918, 3.88, 0.883], [2.506, 7.658, 9.205], [6.284, 0.145, 4.583], [4.332, 11.129, 9.64], [13.238, 3.353, 3.977], [12.679, 0.079, 6.024], [13.585, 9.872, 8.158], [3.251, 8.588, 12.496], [10.236, 1.356, 3.348], [8.356, 0.383, 7.438], [11.13, 12.604, 1.178], [9.616, 1.837, 10.677], [14.047, 0.02, 2.273], [4.728, 11.772, 13.533], [7.486, 3.627, 5.403], [7.964, 10.474, 0.812], [7.492, 12.737, 11.126], [11.247, 9.349, 1.438], [5.084, 2.242, 7.605], [10.784, 5.51, 2.101]], "Te": [[3.098, 12.813, 2.807], [13.517, 8.07, 11.564], [6.859, 5.686, 8.913], [11.598, 4.348, 12.507], [8.33, 9.667, 8.136], [0.664, 10.858, 0.238], [9.599, 8.029, 11.154], [1.729, 4.681, 12.427], [2.819, 6.647, 4.126], [7.369, 2.258, 1.924], [2.787, 1.911, 4.23], [0.463, 6.998, 1.362], [0.379, 5.487, 7.497], [10.408, 4.685, 5.212], [5.906, 10.125, 4.331], [13.504, 2.297, 9.71], [12.85, 13.217, 12.375], [6.276, 6.171, 12.934], [6.766, 6.389, 2.596], [10.984, 8.457, 5.716], [11.034, 5.577, 8.914]]}}, "structure_relaxed_by_dft": {"cubic_cell_side_angstrom": 14.154, "positions_angstrom": {"Ge": [[1.699, 1.98, 6.705], [8.112, 14.046, 13.21], [2.185, 11.411, 10.641], [5.645, 12.432, 3.12], [7.109, 6.027, 5.276], [7.628, 11.114, 6.044], [6.39, 13.12, 6.759], [9.423, 13.261, 2.681], [6.401, 8.28, 9.121], [13.58, 3.098, 6.615], [1.034, 9.345, 9.893], [9.555, 11.563, 4.479], [2.471, 12.129, 13.016], [9.372, 6.651, 6.825], [12.867, 13.782, 9.931], [8.755, 3.591, 0.13], [14.15, 1.991, 0.734], [7.849, 2.255, 12.36], [13.63, 5.203, 10.686], [9.056, 13.896, 9.755], [7.34, 2.827, 7.731], [12.537, 6.411, 4.13], [8.709, 6.063, 0.661], [0.543, 7.158, 5.395], [13.062, 8.606, 2.975], [7.409, 12.743, 1.261], [4.715, 3.6, 5.058], [9.14, 5.437, 10.931], [1.08, 13.259, 9.457], [1.421, 7.309, 13.061], [10.641, 0.081, 13.645], [5.458, 3.962, 2.616], [12.603, 0.923, 3.852]], "Sb": [[11.201, 2.497, 0.723], [5.422, 2.32, 11.223], [4.231, 8.942, 7.618], [2.034, 1.406, 10.487], [4.498, 6.144, 6.421], [10.975, 12.256, 8.92], [1.25, 9.698, 6.182], [14.022, 10.979, 3.962], [11.237, 6.867, 14.032], [4.765, 9.4, 0.373], [4.494, 13.741, 8.621], [1.894, 0.631, 13.261], [2.072, 13.43, 6.986], [2.913, 4.085, 8.032], [10.993, 3.093, 7.628], [4.576, 1.529, 13.937], [9.146, 9.28, 3.069], [2.514, 10.017, 2.299], [1.364, 3.687, 2.566], [6.91, 8.723, 11.768], [11.789, 11.533, 5.936], [4.629, 5.105, 10.795]], "Se": [[3.82, 3.882, 0.804], [2.579, 7.663, 9.193], [6.274, 0.06, 4.624], [4.316, 11.113, 9.603], [13.25, 3.275, 4.089], [12.443, 0.005, 6.058], [13.689, 10.001, 8.138], [3.298, 8.654, 12.45], [10.251, 1.374, 3.261], [8.285, 0.36, 7.441], [11.061, 12.541, 1.133], [9.63, 1.894, 10.713], [14.017, 0.016, 2.195], [4.799, 11.814, 13.538], [7.257, 3.493, 5.271], [7.902, 10.425, 0.863], [7.501, 12.777, 11.24], [11.301, 9.314, 1.498], [4.935, 2.145, 7.463], [10.738, 5.543, 2.129]], "Te": [[3.099, 12.731, 2.846], [13.51, 8.138, 11.555], [7.068, 5.687, 8.831], [11.729, 4.375, 12.527], [8.45, 9.723, 8.145], [0.719, 10.8, 0.277], [9.623, 8.131, 11.212], [1.798, 4.824, 12.297], [2.865, 6.65, 4.19], [7.338, 2.297, 1.901], [2.682, 1.776, 4.222], [0.573, 7.071, 1.348], [0.385, 5.516, 7.506], [10.351, 4.575, 5.334], [5.873, 10.058, 4.407], [13.569, 2.321, 9.864], [12.82, 13.256, 12.474], [6.286, 6.17, 12.872], [6.558, 6.36, 2.602], [11.116, 8.318, 5.483], [11.087, 5.618, 8.958]]}}, "run_times": ["melt and quench on a learned NEP in LAMMPS, and an anneal on PET-MAD-S 1.6, 6 runs (96 to 104 atoms): 788 to 988 s each on 4 vCPUs (AMD EPYC, Intel Xeon).", "r²SCAN+rVV10 relaxation in VASP, 6 runs (96 to 104 atoms): 399 to 1,199 s each on 16 vCPUs (AMD EPYC, Intel Xeon).", "r²SCAN response to a field in VASP, 3 runs (96 to 104 atoms): 2,030 to 2,713 s each on 16 vCPUs (AMD EPYC, Intel Xeon).", "r²SCAN+rVV10 force constants in VASP, 3 runs (96 to 104 atoms): 358 to 571 s each on 16 vCPUs (AMD EPYC, Intel Xeon).", "r²SCAN+rVV10 elastic constants in VASP, 6 runs (96 to 104 atoms): 617 to 1,210 s each on 16 vCPUs (AMD EPYC, Intel Xeon).", "HSE06 levels in VASP, 4 runs (96 to 104 atoms): 166 to 254 s each on 16 vCPUs (AMD EPYC, Intel Xeon).", "r²SCAN optical spectrum in VASP, 4 runs (96 to 104 atoms): 317 to 740 s each on 16 vCPUs (AMD EPYC, Intel Xeon).", "r²SCAN response to a field in VASP, with no result: 3,536 s on 16 vCPUs (Intel Xeon)."]}